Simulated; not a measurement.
{"formula": "GaCrTaO6", "space_group": "P4_2nm", "property": "piezoelectric response", "method": {"name": "r²SCAN+U (U = 1 eV on Cr), from the Berry phases and stresses of strained cells, the Born charges and the vibrations at Γ, at 0 K", "program": "dft", "known_error": "In our tests of r²SCAN on three crystals like wurtzite, d₃₃ was 2 to 20% from the measured one, and a soft crystal's coefficients, or those whose electrons' and atoms' parts largely cancel, can be much further off; none of those tests was on a magnet."}, "notes": ["The values leave out spin–orbit coupling.", "The remaining notes are on the crystal's structure and ground state.", "r²SCAN+U can choose the wrong magnetic order, or give one to a crystal that really has none."], "caution": "The crystal's structure or ground state is in some doubt; see the notes after the results.", "values": {"largest_longitudinal_e_C_per_m2": null, "largest_longitudinal_d_pC_per_N": null, "largest_shear_d_pC_per_N": null, "size_of_hydrostatic_d_pC_per_N": null, "largest_longitudinal_g_mV_m_per_N": null, "largest_thickness_coupling_k2_percent": null, "largest_shear_thickness_coupling_k2_percent": null, "largest_clamped_film_e31f_C_per_m2": null, "largest_harvesting_figure_GPa": null, "e_C_per_m2": null, "d_pC_per_N": null}, "structure": {"cell": {"a": 4.56, "c": 8.979}, "sites": [["Ga", "2a", 0, 0, 0], ["Cr", "2a", 0, 0, 0.3315], ["Ta", "2a", 0, 0, 0.6624], ["O", "4c", 0.1937, 0.1937, 0.1705], ["O", "4c", 0.1968, 0.1968, 0.4971], ["O", "4c", 0.2061, 0.2061, 0.8316]], "relaxed_in": "r²SCAN+U (U = 1 eV on Cr)", "starting_structure": "a calculated one from the Alexandria database"}, "ground_state": {"method": "r²SCAN+U", "program": "dft", "energy_above_hull_meV_per_atom": 58, "magnetic_order": "ferromagnetic", "kind_of_order_is_decided_in_this_method": false}, "notes_on_the_results": {"notes": ["No reliable coefficients were found. A vibration at Γ is imaginary, at 172i cm⁻¹, so in r²SCAN+U the crystal would distort, unless zero-point motion or heat holds it. The response to a strain is given only at a minimum. That vibration's kinetic energy is 72% O and 22% Ta. Moving the atoms along the vibration at 172i cm⁻¹ would lower the space group to Cm or Pc, or further, depending on how its components are combined.", "The remaining notes are on the crystal's structure and ground state.", "The magnetic order is undecided, since the lowest states are too close to rank with confidence.", "The gap depends on the order: in r²SCAN+U and on the same k-points, another state, with opposed spins and no net moment, has a gap that is 0.32 eV wider.", "In our tests on oxides of tetravalent or pentavalent Cr, so narrow a gap in r²SCAN with a U was typically a quarter of HSE06's. So it may be several times too narrow, though the only one that we could set against measurement was too wide."]}, "run_times": {"this_property": ["r²SCAN+U finite-difference Γ-point phonons with their ground state (18 atoms, 192 k-points, spin-polarised): 14 min on 16 vCPUs (Intel Xeon).", "r²SCAN+U single point with Berry-phase polarisation, 22 runs (18 atoms, 320 k-points, spin-polarised): 17 s to 1.8 min each on 16 vCPUs, summing to 21 min.", "HSE06 single point (18 atoms, 75 k-points, spin-polarised): 3.6 min on 16 vCPUs (Intel Xeon).", "HSE06 DFPT permittivity and Born charges with their ground state (18 atoms, 75 k-points, further k-points of its own for the field's response, spin-polarised): 8.1 min on 32 vCPUs (Intel Xeon).", "Together these used 15 vCPU-hours."]}}